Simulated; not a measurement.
{"formula": "NbMn4Fe", "space_group": "F-43m", "property": "magnetic ground state among collinear orders", "method": {"name": "r²SCAN", "program": "dft", "known_error": "On metals of V to Ni other than oxides and halides in our tests, it told rightly whether a magnet has a net moment or is an antiferromagnet in 82 of 96, made strong magnets' net moments 14% too large on average, and gave moments to 13 of 22 that have no magnetic order. Its competing phases and elements may have used any of our builds. Put on one zero, their energies agreed within 0.13 meV per atom in nine of ten, but about one magnetic run in fifty ended in another state."}, "notes": ["The moments are spins alone, and a site's is that within a sphere whose radius is about 0.4 of its atom's shortest bond.", "r²SCAN puts the magnetic metals Cr, Fe and Co too low in energy beside many of their compounds, so one that has been made can seem unstable, most of all where that element is among its competing phases.", "Plain r²SCAN's moments in the antiferromagnetic metals that we tested were about right where the measured ones are large, but 1 to 2 μB too high where those are about 2 μB or less. Plain r²SCAN also gives moments, small or large, to many metals that have no magnetic order."], "caution": "Some of these results are doubtful; see the notes after them.", "values": {"magnetic_order": "antiferromagnetic", "kind_of_order_is_decided_in_this_method": true, "net_moment_μB_per_formula_unit": 0.0, "site_moments_μB": {"Mn": [2.42, -2.42], "Fe": [3.19, -3.19]}, "list_of_orders": [{"order": "the ground state's order (spins opposed in 2/3 of the Mn–Mn pairs at 2.38 Å and none at 2.40 Å)", "energy_meV_per_magnetic_atom": -66}, {"order": "spins opposed in half of the Mn–Mn pairs at 2.38 Å and half at 2.40 Å", "energy_meV_per_magnetic_atom": -23}, {"order": "spins opposed in 2/3 of the Mn–Mn pairs at 2.38 Å and 2/3 at 2.40 Å", "energy_meV_per_magnetic_atom": -15.3}, {"order": "parallel spins on Mn and Fe with Nb opposed (1.8 μB on Mn)", "energy_meV_per_magnetic_atom": 0}, {"order": "Fe opposed to Mn (1.6 μB on Mn)", "energy_meV_per_magnetic_atom": 168}]}, "structure": {"cell": {"a": 6.827}, "sites": [["Nb", "4a", 0, 0, 0], ["Mn", "16e", 0.6233, 0.6233, 0.6233], ["Fe", "4c", 0.25, 0.25, 0.25]], "relaxed_in": "r²SCAN", "starting_structure": "a calculated one from the Alexandria database"}, "ground_state": {"method": "r²SCAN", "program": "dft", "energy_above_hull_meV_per_atom": 161}, "notes_on_the_results": {"notes": ["By their coarse meshes of k-points, the list's energies can be several meV off.", "Spins are opposed in 2/3 of the Mn–Mn pairs at 2.38 Å and in none at 2.45 Å.", "This is the lowest state found from 18 collinear starts. The list's distances and energies, per Mn or Fe atom, are from rougher runs with fewer k-points, on the structure relaxed from parallel spins. With the two compared states relaxed and with the full k-points, this state lies 83 meV per Mn or Fe atom below the state whose large Mn and Fe spins are parallel. The list leaves out further states, from +1.2 up.", "In its magnetic order, a distortion strains the crystal by up to 0.6% and shifts atoms by up to 0.04 Å, which is averaged out in the structure that is given."]}}